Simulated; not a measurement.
{"formula": "Y2PtGe2", "space_group": "C2/m", "property": "Bader charges", "method": {"name": "r²SCAN, with Bader's analysis of the density", "program": "our DFT code", "known_error": "In our tests on over 100 crystals, our DFT code's and VASP's mean charges of an element differed by 0.01 e in the median, and by about 0.3 e at most, in perchlorates, where our DFT code's match a calculation with all the electrons."}, "notes": ["Sites are numbered by element in the order of the structure's list, and are given only where an element's atoms differ by 0.05 e or more.", "A Bader charge is not an oxidation state: in a salt it's usually smaller, and in an alloy it also counts how the atoms share the space.", "Our own script averages the atoms' charges, and gives any maximum of the density on a bond between two like atoms of a non-metal or metalloid to those atoms.", "Electrons between the atoms, as in an electride, count as an atom's unless the density has a maximum there.", "The values leave out spin–orbit coupling."], "caution": "The crystal's structure or ground state is in some doubt; see the notes after the results.", "structure": {"cell": {"a": 10.455, "b": 4.337, "c": 10.4, "beta": 117.64}, "sites": [["Y", "4i", 0.0132, 0, 0.3301], ["Y", "4i", 0.1891, 0, 0.1129], ["Pt", "4i", 0.2701, 0, 0.6642], ["Ge", "4i", 0.357, 0, 0.4461], ["Ge", "4i", 0.4775, 0, 0.1133]], "relaxed_in": "r²SCAN", "starting_structure": "a calculated one from the Alexandria database"}, "values": {"mean_charges_e": {"Y": 1.67, "Pt": -1.58, "Ge": -0.88}, "charges_of_unlike_sites_e": {"Y1": 1.7, "Y2": 1.64, "Ge1": -0.4, "Ge2": -1.35}, "mean_basin_volumes_Å3": {"Y": 16.0, "Pt": 25.6, "Ge": 23.4}}, "ground_state": {"method": "r²SCAN", "program": "our DFT code", "energy_above_hull_meV_per_atom": 20, "magnetic_order": "ferromagnetic", "kind_of_order_is_decided_in_this_method": false}, "notes_on_the_results": {"notes": ["The remaining notes are on the crystal's structure and ground state.", "The magnetic order is undecided, since the lowest states are too close to rank with confidence. DFT often gives a metal weak moments that the real one lacks, so this one's may not be real."]}, "run_times": {"this_property": ["Our DFT code, r²SCAN single point with Bader charges (10 atoms, 480 k-points, spin-polarised): 57 s on 16 vCPUs (AMD EPYC)."]}}